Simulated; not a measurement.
{"formula": "NiSi3P4", "space_group": "I-42m", "property": "refractive index and optical absorption", "method": {"name": "r²SCAN by independent particles, moved to HSE06's gap, without excitons, local fields, phonons or spin–orbit coupling", "program": "dft", "known_error": "In our tests on 54 crystals with direct gaps over 1.2 eV, it missed the refractive index measured below the gap by 3% on average, while Abbe numbers were about a quarter too high, and absorption near the edge was often only half the measured."}, "notes": ["The onsets share the error of HSE06's gap. In our tests on eight compounds of Cr, Fe, Co or Ni without moments, HSE06's gap was always wider than the measured one, by 0.5 to 2.3 eV, about as much as it lay above plain r²SCAN's."], "caution": "Some of these results are doubtful; see the notes after them.", "values": {"refractive_index_at_long_wavelengths": 3.81, "electronic_permittivity": 14.5, "refractive_index_at_589_nm": 4.63, "refractive_index_at_589_nm_by_polarisation": {"across c": 4.51, "along c": 4.86}, "birefringence_at_long_wavelengths": 0.108, "birefringence_at_589_nm": 0.349, "abbe_number": null, "onset_of_direct_absorption_at_1_per_μm_eV": 1.29, "onset_above_band_gap_eV": 0.38, "onset_of_direct_absorption_at_10_per_μm_eV": 1.84, "direct_absorption_at_589_nm_per_μm": 20, "efficiency_of_an_ideal_solar_cell_0.5_μm_thick_by_direct_absorption_percent": 21.6}, "structure": {"cell": {"a": 5.17, "c": 10.368}, "sites": [["Ni", "2a", 0, 0, 0], ["Si", "2b", 0, 0, 0.5], ["Si", "4d", 0, 0.5, 0.25], ["P", "8i", 0.2412, 0.2412, 0.1186]], "relaxed_in": "r²SCAN", "starting_structure": "a measured one from the Crystallography Open Database"}, "ground_state": {"method": "r²SCAN", "program": "dft", "energy_above_hull_meV_per_atom": 0, "magnetic_order": "none"}, "notes_on_the_results": {"notes": ["Every transition is moved up by 0.37 eV, which makes the least direct gap 0.99 eV, as in HSE06. The band gap in HSE06 is 0.91 eV, and without phonons nothing is absorbed between the two.", "The transition across r²SCAN's least direct gap, at Γ, is forbidden or nearly so: its Kane energy 2|p|²/m is under 0.01 eV. The first transition at that point whose mean Kane energy is 1 eV or more lies 1.63 eV higher.", "Some polarisation reaches 1 per μm at 1.26 eV, and at 1.40 eV all of them do, a spread of 0.14 eV. By axis, it is first reached at 1.26 eV across c and 1.40 eV along c.", "Up to 8 eV, the mean ε₂, smoothed, has peaks of 23 at 3.3 eV and 17 at 6.0 eV.", "Light of 589 nm lies above the direct gap, so the index there is the real part of a complex one, which we haven't tested and which can change fast with the wavelength. The mean index rises by 0.0656 from 656 to 486 nm, for an Abbe number of 55.4, which doesn't count, since the crystal absorbs at or near those wavelengths.", "Sunlight (AM1.5G) offers 52.1 mA/cm² above the band gap of 0.91 eV, of which a film 500 nm thick on a mirror, with no reflection at its front, absorbs 38.2. With only the radiative loss of a perfect absorber with that gap, a film's efficiency would be 21.6%.", "The remaining notes are on the crystal's structure and ground state.", "In r²SCAN, a gap as narrow as this crystal's is often half the real one, or less."]}, "run_times": {"this_property": ["HSE06 single point with band energies (8 atoms, 147 k-points, bands at 4 k-points): 4.3 min on 16 vCPUs (AMD EPYC).", "r²SCAN single point with independent-particle optics, 2 runs (8 atoms, 245 k-points): 15 s (1 k-point for the optics, 17 empty bands) and 2.0 min (34 empty bands) on 4 vCPUs (Intel Xeon).", "Together these used 78 vCPU-minutes."]}}